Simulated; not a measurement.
{"formula": "TiCoSn", "space_group": "F-43m", "property": "relaxed structure and ground state", "method": {"name": "HSEsol", "program": "dft", "in_general": "The crystal is relaxed with density functional theory in a plane-wave PAW code, using HSEsol, a hybrid of PBEsol with a quarter of exact exchange at short range, with spin. DFT starts from a learned potential's guess (PET-MAD or PET-OMat) where that lies near the starting structure, and from the starting structure too where the guess goes far. A few collinear magnetic orders are tried wherever a moment survives, and the relaxation keeps the starting symmetry unless such an order lowers it. All this is at 0 K, for perfectly ordered crystals, without zero-point energy, spin–orbit coupling, a Hubbard U or long-range dispersion forces. Here r²SCAN relaxes each crystal first and searches its magnetic orders. HSEsol then relaxes it again on a coarser k-mesh, and its energy is corrected to the usual mesh by the change that r²SCAN shows between the two. In HSE06, where we tested it, that leaves an error of about 2 meV per atom in an insulator, and up to 20 in a metal. Where both functionals give a crystal no moments and a gap of over 0.15 eV, and r²SCAN shows that the coarser mesh displaces its structure, that is corrected in the same way.", "caveats": ["In a magnetic alloy or element, HSEsol has several states of the d orbitals, and one of lower symmetry may lie below this one. In our tests in HSE06 one did in four of eight such metals, by 0.04 to 0.21 eV per atom. Opposed spins can themselves lower the symmetry and reach such a state, so the difference between the two orders may be off by as much.", "The hcp Co that was compared keeps the crystal's symmetry. In our tests in HSE06, a state of its d orbitals with lower symmetry lay up to 0.11 eV per atom below that, though still above fcc Co.", "HSEsol keeps HSE06's screening length, which HSE06's authors chose partly by its agreement with 13 solids' measured band gaps."]}, "notes": ["In a magnetic alloy or element, HSEsol has several states of the d orbitals, and one of lower symmetry may lie below this one. In our tests in HSE06 one did in four of eight such metals, by 0.04 to 0.21 eV per atom. Opposed spins can themselves lower the symmetry and reach such a state, so the difference between the two orders may be off by as much.", "HSEsol began from r²SCAN's result, and ran on a coarser k-mesh. Its energy is corrected to the usual mesh by the change that r²SCAN shows between the two, which in a metal leaves it uncertain by 5 to 20 meV per atom.", "The hcp Co that was compared keeps the crystal's symmetry. In our tests in HSE06, a state of its d orbitals with lower symmetry lay up to 0.11 eV per atom below that, though still above fcc Co."], "values": {"volume_Å3_per_atom": 17.19, "density_g_per_cm3": 7.26, "formation_energy_eV_per_atom": -0.27, "band_gap_eV": 0.0, "magnetic_order": "ferrimagnetic", "net_spin_moment_μB_per_formula_unit": 0.44, "largest_atomic_spin_moment_μB": 1.72}, "structure": {"cell": {"a": 5.908}, "sites": [["Ti", "4a", 0, 0, 0], ["Co", "4c", 0.25, 0.25, 0.25], ["Sn", "4b", 0.5, 0.5, 0.5]], "relaxed_in": "HSEsol", "starting_structure": "a calculated one from the Materials Project", "before_relaxation": {"space_group": "F-43m", "cell": {"a": 5.951}, "sites": [["Ti", "4a", 0, 0, 0], ["Co", "4c", 0.25, 0.25, 0.25], ["Sn", "4b", 0.5, 0.5, 0.5]]}}, "notes_on_the_results": {"notes": ["Relaxed TiCoSn: space group F-43m, 3 atoms in the primitive cell, 17.19 Å³ per atom, 7.26 g/cm³", "Neighbours: Ti has 4 Co at 2.56 Å and 6 Sn at 2.95 Å. Co has 4 Sn at 2.56 Å and 4 Ti at 2.56 Å. Sn has 4 Co at 2.56 Å and 6 Ti at 2.95 Å.", "Formation energy: −0.270 eV per atom, from ω-Ti (space group P6/mmm, ferrimagnetic in the lowest state that our search found in HSEsol, unlike the real metal; HSEsol puts this form 27 meV per atom lower than hcp Ti), ferromagnetic fcc Co (space group Fm-3m; HSEsol puts this form 172 meV per atom lower than hcp Co) and grey Sn (space group Fd-3m).", "Magnetism: undecided, since the runs disagree on how the lowest states rank. One has opposed spins and no net moment, and the results here are for another, which is ferrimagnetic, with a net moment of 0.44 μB per formula unit (μ₀M = 0.099 T). That doubt is from r²SCAN's search. Spins are opposed in 2/3 of the Co–Co pairs at 4.18 Å and in none at 5.91 Å. The moments within atomic spheres, whose radii are about 0.4 of each atom's shortest bond and so grow with it, are Ti 0.16; Co 1.72 and −1.33 μB. r²SCAN searched the magnetic orders from five collinear starts, and its best with opposed spins was then relaxed in HSEsol, as were parallel spins. In HSEsol it lies 4.9 meV per Co below them, give or take 60 on these k-meshes, which is too little to rank them. In r²SCAN itself, the best order with opposed spins lies 29 meV per Co below parallel spins.", "This order strains the crystal by up to 0.2% and shifts atoms by up to 0.05 Å, which is averaged out in the structure above.", "r²SCAN had relaxed the crystal to 17.42 Å³ per atom.", "Band gap (HSEsol): none, so it is a metal."]}, "run_times": {"this_calculation": ["The learned potential PET-OMat, first guess at the structure, which DFT may not use (3 atoms): 9 s on 4 vCPUs (AMD EPYC).", "r²SCAN single point, 11 runs: from 6 s (3 atoms, 9×9×9 k-mesh, light settings) to 48 s (12 atoms, 216 k-points, spin-polarised, light settings) on 4 vCPUs, summing to 3.7 min.", "r²SCAN single point (6 atoms, 2,048 k-points, spin-polarised): 58 s on 16 vCPUs (Intel Xeon).", "r²SCAN relaxation (3 atoms, 9×9×9 k-mesh, spin-polarised, 4 steps): 16 s on 4 vCPUs (Intel Xeon).", "r²SCAN relaxation, 2 runs (spin-polarised): 9 s (3 atoms, 16×16×16 k-mesh, 4 steps) and 56 s (6 atoms, 2,048 k-points, 6 steps) on 16 vCPUs.", "r²SCAN single point (6 atoms, 432 k-points, spin-polarised, light settings): 91 s on 4 vCPUs (Intel Xeon).", "HSEsol single point, 6 runs (spin-polarised): from 26 s (3 atoms, 432 k-points) to 6.8 min (6 atoms, 216 k-points) on 16 vCPUs, summing to 14 min.", "HSEsol single point, with its SCF unconverged (6 atoms, 216 k-points, spin-polarised): 25 s on 16 vCPUs (AMD EPYC).", "HSEsol relaxation, 2 runs (spin-polarised): 1.7 min (3 atoms, 432 k-points, 3 steps) and 19 min (6 atoms, 216 k-points, 4 steps) on 16 vCPUs.", "Together these used 10 vCPU-hours."]}}